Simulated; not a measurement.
{"formula": "Cs2NaRhI6", "space_group": "Fm-3m", "property": "orbital make-up of the electronic states", "method": {"name": "r²SCAN+rVV10, with Löwdin's projections of the states", "program": "our DFT code", "known_error": "In our tests on 61 crystals, our DFT code and VASP agreed within 0.05 eV on a centre and 1 point on a share nine times in ten, but another choice of orbitals often changes a share by 10 to 60% of itself, and typically moves a centre by 0.1 eV, or by 0.3 for an early metal's d and 0.7 for a metal's p."}, "notes": ["Our DFT code projects the states on free atoms' orbitals, made orthogonal by Löwdin's method, and our own script averages over energy, so counts and shares are approximate.", "A shell's centre is the mean energy of the middle 80% of its filled states, over all its element's atoms, and its marks are the means around their 10% and 90% points. Its count includes its share of the bonds, so a formally empty shell has one too.", "Energies are from the valence-band top, and states are counted down to −12 eV, or −17 for Cs 5p and I 5p. A shell may have gaps between its marks, so its centre is a mean and needn't be a level. Weight in a distant band can pull a mark far out, and the centre too.", "The shares of the highest filled and the lowest empty state are means over any states that are degenerate with them. Those within 0.3 eV can differ, since a flatter band nearby can outweigh that state.", "The rest of the states lies in shells that aren't named, such as most elements' outer s, or in no orbital, as between the atoms. Most metals' empty p shells aren't projected on, so their neighbours' counts and shares take in part of that weight.", "The empty d shell of Cs isn't projected on, so the other atoms' shares take in part of that weight.", "These states are calculated without spin–orbit coupling, which would split Cs 5p and I 5p.", "The remaining notes are on the crystal's structure and ground state.", "With spin–orbit coupling a gap in r²SCAN+rVV10 is usually too narrow, so it needn't be nearer the real one than the gap without."], "caution": "The crystal's structure or ground state is in some doubt; see the notes after the results.", "structure": {"cell": {"a": 11.565}, "sites": [["Cs", "8c", 0.25, 0.25, 0.25], ["Na", "4a", 0, 0, 0], ["Rh", "4b", 0.5, 0.5, 0.5], ["I", "24e", 0.2673, 0, 0]], "relaxed_in": "r²SCAN+rVV10", "starting_structure": "a calculated one from the Alexandria database"}, "values": {"filled_shells": {"Cs 5p": {"electrons_per_atom": 6.0, "centre_eV": -7.45, "lower_mark_eV": -7.5, "upper_mark_eV": -7.4}, "Rh 4d": {"electrons_per_atom": 8.2, "centre_eV": -2.06, "lower_mark_eV": -3.5, "upper_mark_eV": -0.3}, "I 5p": {"electrons_per_atom": 5.4, "centre_eV": -1.6, "lower_mark_eV": -3.4, "upper_mark_eV": -0.3}}, "shares_within_0.3_eV_of_the_valence_band_top_percent": {"I 5p": 82, "Rh 4d": 17, "the rest": 1}, "shares_within_0.3_eV_of_the_conduction_band_bottom_percent": {"Rh 4d": 46, "I 5p": 35, "the rest": 19}, "shares_of_the_highest_filled_state_percent": {"I 5p": 100}, "shares_of_the_lowest_empty_state_percent": {"Rh 4d": 49, "I 5p": 28, "the rest": 23}}, "ground_state": {"method": "r²SCAN+rVV10", "program": "our DFT code", "energy_above_hull_meV_per_atom": 50, "magnetic_order": "none"}, "notes_on_the_results": {"notes": ["The highest energy at which Cs 5p holds most of the states is −7.39 eV, and the next band begins 2.85 eV above that.", "The remaining notes are on the crystal's structure and ground state.", "In our tests on compounds of Rh, Ir, Pd, Pt or Au with oxygen or a halogen, so narrow a gap in r²SCAN+rVV10 was typically 45 to 65% narrower than HSE06's, which may itself be too wide."]}, "run_times": {"this_property": ["Our DFT code, r²SCAN+rVV10 single point with density of states (10 atoms, 5×5×5 k-mesh, 9×9×9 k-mesh for the density of states): 27 s on 16 vCPUs (Intel Xeon)."]}}